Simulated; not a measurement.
{"formula": "Mg3In2F8", "space_group": "C2/m", "property": "band gap", "method": {"name": "HSE06, without phonons or spin–orbit coupling, but for the values that name the coupling", "program": "dft", "known_error": "In our tests on 31 oxides and halides of Zn, Cd, Ga, In, Ge, Sn or Sb, HSE06's gap was nearly always narrower than the measured one, by 0.55 eV on average."}, "notes": ["HSE06's band edges were sought on its k-mesh, at points where the ground state's bands lie at or near their edges, and where its own levels pointed to a narrower gap. So a place that symmetry doesn't fix is usually taken from those bands, and is only rough.", "Coordinates of k are in the reciprocal axes of the conventional cell."], "values": {"band_gap_eV": 3.41, "gap_type": "indirect", "valence_top_at": "Γ", "conduction_bottom_at": "zone-boundary point k = (0.5, 0.5, −0.5)", "least_direct_gap_eV": 4.13, "least_direct_gap_at": "near k = (0.57, 0.44, −0.53)", "band_gap_with_spin_orbit_eV": 3.39}, "structure": {"cell": {"a": 14.447, "b": 5.971, "c": 5.167, "beta": 109.3}, "sites": [["Mg", "2a", 0, 0, 0], ["Mg", "4h", 0, 0.2558, 0.5], ["In", "4i", 0.3115, 0, 0.8328], ["F", "4i", 0.071, 0, 0.3971], ["F", "4i", 0.4184, 0, 0.5617], ["F", "8j", 0.076, 0.2389, 0.8963]], "relaxed_in": "r²SCAN+rVV10", "starting_structure": "a calculated one from the Alexandria database"}, "ground_state": {"method": "r²SCAN+rVV10", "program": "dft", "energy_above_hull_meV_per_atom": 83, "band_gap_eV": 2.87, "magnetic_order": "none"}, "notes_on_the_results": {"notes": ["The gap with spin–orbit coupling is HSE06's, less the 0.02 eV that the coupling takes from the gap in r²SCAN on this structure."]}, "run_times": {"this_property": ["HSE06 single point with band energies (13 atoms, 48 k-points, bands at 3 k-points): 22 s on 16 vCPUs (AMD EPYC).", "r²SCAN single point, 2 runs (13 atoms): 9 s (48 k-points) and 13 s (200 k-points) on 4 vCPUs (AMD EPYC).", "r²SCAN single point with band energies (13 atoms, 48 k-points, bands at 105 k-points): 11 s on 16 vCPUs (AMD EPYC).", "r²SCAN single point with band energies, 3 runs (13 atoms, 48 k-points): from 9 s (bands at 15 k-points) to 12 s (bands at 45 k-points) on 4 vCPUs (AMD EPYC), summing to 32 s.", "r²SCAN+SOC single point with band energies (13 atoms, 48 k-points, with a search for the band edges over many further k-points): 11 s on 16 vCPUs (AMD EPYC).", "Together these used 15 vCPU-minutes.", "Of these, the runs added for a study of the band edges with spin–orbit coupling (methods run: r²SCAN, r²SCAN+SOC) used 9.5 vCPU-minutes.", "A calculation may also rest on runs that weren't added for it."]}}